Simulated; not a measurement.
{"formula": "HoRh2Ge2", "space_group": "I4/mmm", "property": "Bader charges", "method": {"name": "r²SCAN, with Bader's analysis of the density", "program": "our DFT code", "known_error": "In our tests on ten compounds of lanthanides with 4f in the core, our DFT code's charge on the lanthanide was 0.03 to 0.08 e higher than VASP's, and no other element's differed by more."}, "notes": ["A Bader charge is not an oxidation state: in a salt it's usually smaller, and in an alloy it also counts how the atoms share the space.", "Our own script averages the atoms' charges, and gives any maximum of the density on a bond between two like atoms of a non-metal or metalloid to those atoms.", "Electrons between the atoms, as in an electride, count as an atom's unless the density has a maximum there.", "The remaining notes are on the crystal's structure and ground state.", "Ho is calculated as trivalent, with its 4f electrons held in the core, so their moment and levels are left out. Its PAW file is pslibrary's, regenerated with an added f projector that was set by agreement with VASP."], "values": {"mean_charges_e": {"Ho": 1.69, "Rh": -0.69, "Ge": -0.16}, "mean_basin_volumes_Å3": {"Ho": 16.2, "Rh": 18.4, "Ge": 16.5}}, "structure": {"cell": {"a": 4.097, "c": 10.261}, "sites": [["Ho", "2a", 0, 0, 0], ["Rh", "4d", 0, 0.5, 0.25], ["Ge", "4e", 0, 0, 0.3786]], "relaxed_in": "r²SCAN", "starting_structure": "a calculated one from the Materials Project"}, "ground_state": {"method": "r²SCAN", "program": "our DFT code", "energy_above_hull_meV_per_atom": 0, "magnetic_order_without_4f_moments": "none"}, "run_times": {"this_property": ["Our DFT code, r²SCAN single point with Bader charges (5 atoms, 972 k-points): 17 s on 4 vCPUs (AMD EPYC)."]}}